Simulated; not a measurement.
{"formula": "LiNi2P3O10", "space_group": "P2_1/m", "property": "effective masses", "method": {"name": "r²SCAN+U without spin–orbit coupling or phonons, as the bare bands' conductivity masses, averaged over each edge's carriers at 300 K", "program": "The DFT code and BoltzTraP2 26.3.1"}, "notes": ["A carrier's mass is the harmonic mean over directions.", "The distance to the next band is the least at one k-point, among the states within 0.1 eV of the edge.", "The moments are held in their order, which a real crystal may have lost at 300 K. Another order, even of nearly the same energy, can halve or double a heavy mass.", "Values are capped at 50 mₑ. A heavier mass is only rough, and the interpolation's noise can make it far too light.", "These masses can depend strongly on the U, and with the same U two codes differed by a quarter in one of our tests. Real carriers in such a crystal may hop as small polarons, which are left out.", "Coordinates of k are in the reciprocal axes of the conventional cell.", "The remaining notes are on the crystal's structure and ground state.", "In our tests on oxides of divalent Mn or Ni, the gap in r²SCAN with a U was mostly too narrow, by up to 1.8 eV.", "r²SCAN+U can choose the wrong magnetic order, or give one to a crystal that really has none."], "caution": "Some of these results are doubtful; see the notes after them.", "values": {"electron_mass_mₑ": "over 50", "electron_masses_by_direction_mₑ": {"at 3° from [10−1]": 44, "at 29° from the normal to the bc plane": "over 50", "along b": "over 50"}, "electron_density_of_states_mass_mₑ": 34, "effective_density_of_conduction_states_at_300_K_per_cm3": 4.9e+21, "conduction_bottom_at": "Γ", "distance_to_the_next_conduction_band_of_its_spin_eV": 0.01, "hole_mass_mₑ": 4.3, "hole_masses_by_direction_mₑ": {"at 2° from a": 2.3, "along b": 4.2, "at 2° from the normal to the ab plane": 35}, "hole_density_of_states_mass_mₑ": 4.4, "effective_density_of_valence_states_at_300_K_per_cm3": 2.3e+20, "valence_top_at": "zone-boundary point k = (0.5, 0, 0)", "distance_to_the_next_valence_band_of_its_spin_eV": 0.05}, "structure": {"cell": {"a": 4.588, "b": 8.366, "c": 8.923, "beta": 98.01}, "sites": [["Li", "2a", 0, 0, 0], ["Ni", "4f", 0.0357, 0.0694, 0.3366], ["P", "2e", 0.3322, 0.25, 0.8214], ["P", "2e", 0.4632, 0.25, 0.146], ["P", "2e", 0.6016, 0.25, 0.5347], ["O", "2e", 0.2931, 0.25, 0.4458], ["O", "2e", 0.5538, 0.25, 0.9758], ["O", "2e", 0.5681, 0.25, 0.7104], ["O", "2e", 0.7677, 0.25, 0.2398], ["O", "4f", 0.1593, 0.0977, 0.8123], ["O", "4f", 0.2292, 0.5969, 0.4869], ["O", "4f", 0.2886, 0.0982, 0.1602]], "relaxed_in": "r²SCAN+U (U = 2.4 eV on Ni)", "starting_structure": "a measured one from the Crystallography Open Database"}, "ground_state": {"method": "r²SCAN+U", "program": "dft", "energy_above_hull_meV_per_atom": 0, "magnetic_order": "antiferromagnetic"}, "notes_on_the_results": {"notes": ["Electrons, whose edge lies at Γ: 43.9 mₑ at 3° from [10−1], 180 at 29° from the normal to the bc plane and 350 along b, with a harmonic mean of 96. Their density-of-states mass, with all bands and valleys, is 33.5 mₑ. At the edge's own wavevector, the next band of its spin lies 0.02 eV higher. Among the states within 0.1 eV of the edge, that vertical distance falls to about 0.01 eV."], "on_the_method": {"known_error": "We have no test on magnets or on bands as narrow as its electrons' and holes', whose masses depend strongly on the functional and the U, and whose real carriers often hop as small polarons."}}, "run_times": {"this_property": ["r²SCAN+U single point with band energies, 5 runs (32 atoms, 126 k-points, spin-polarised): from 33 s (bands at 1 k-point) to 1.8 min (bands at 320 k-points) on 16 vCPUs (AMD EPYC), summing to 6.2 min.", "BoltzTraP2, band interpolation and Boltzmann transport (32 atoms, 16 bands, 292 irreducible k-points): 8 s on 4 vCPUs (Intel Xeon).", "Together these used 1.7 vCPU-hours."]}}